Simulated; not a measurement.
{"formula": "Na2IrF6", "space_group": "P4_2/mnm", "property": "a calculation that gave no result", "of": {"calculation": "magnetocrystalline anisotropy", "settings": {"functional": "r2SCAN", "self-consistent": true}}, "method": {"name": "magnetocrystalline anisotropy, for the crystal as relaxed in r²SCAN", "program": "dft"}, "notes": ["The remaining notes are on the crystal's structure and ground state.", "The magnetic orders were compared without spin–orbit coupling, which is strong on Ir, and can change which is lowest.", "r²SCAN can choose the wrong magnetic order, or give one to a crystal that really has none."], "caution": "The crystal's structure or ground state is in some doubt; see the notes after the results.", "structure": {"cell": {"a": 4.983, "c": 10.082}, "sites": [["Na", "4e", 0, 0, 0.3338], ["Ir", "2a", 0, 0, 0], ["F", "4f", 0.2735, 0.2735, 0], ["F", "8j", 0.3155, 0.3155, 0.3549]], "relaxed_in": "r²SCAN", "starting_structure": "a calculated one from the Open Quantum Materials Database"}, "ground_state": {"method": "r²SCAN", "program": "dft", "energy_above_hull_meV_per_atom": 0, "magnetic_order": "ferromagnetic", "kind_of_order_is_decided_in_this_method": false}, "notes_on_the_results": {"notes": ["The anisotropy is not settled, since with spin–orbit coupling the moments end in another state. The finest k-mesh has 64 points, with a smearing of 0.05 eV.", "The remaining notes are on the crystal's structure and ground state.", "The magnetic order is undecided, since the lowest states are too close to rank with confidence.", "Without a U, the gap in r²SCAN of a compound with moments on an open d shell can be several times too narrow."]}, "run_times": {"this_calculation": ["r²SCAN single point with force-theorem magnetic anisotropy, stopped by an error (18 atoms, 64 k-points, spin-polarised): 37 s on 16 vCPUs (Intel Xeon).", "r²SCAN single point (18 atoms, 64 k-points, spin-polarised): 53 s on 4 vCPUs (Intel Xeon).", "pymatgen, Ewald sums of magnetic dipoles: 1 s on 4 vCPUs (AMD EPYC).", "r²SCAN+SOC single point, 3 runs (18 atoms, 64 k-points): 75 s to 3.4 min each on 16 vCPUs (Intel Xeon), summing to 6.2 min.", "Together these used 1.9 vCPU-hours."]}}